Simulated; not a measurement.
{"formula": "C13H12MnN8", "space_group": "P-1", "property": "magnetic ground state among collinear orders", "method": {"name": "r²SCAN+rVV10", "program": "dft", "known_error": "On insulators without a U in our tests, it told rightly whether a magnet has a net moment or is an antiferromagnet in 124 of 135, missed measured ordered moments by 0.4 μB on average, and gave an order to 9 of 22 that really have none. Its competing phases and elements may have used one too. Put on one zero, their energies agreed within 0.13 meV per atom in nine of ten, but about one magnetic run in fifty ended in another state."}, "notes": ["The moments are spins alone, and a site's is that within a sphere whose radius is about 0.4 of its atom's shortest bond.", "A label such as N4 counts that element's sites, in the structure's order.", "r²SCAN makes azides too stable beside N₂. So an azide can seem stable though the real one would release energy by giving off N₂.", "Without a U, the gap in r²SCAN+rVV10 of a compound with moments on an open d shell can be several times too narrow."], "caution": "Some of these results are doubtful; see the notes after them.", "values": {"magnetic_order": "antiferromagnetic", "kind_of_order_is_decided_in_this_method": true, "net_moment_μB_per_formula_unit": 0.0, "site_moments_μB": {"Mn": [4.09, -4.09], "N4": [0.04, -0.04]}, "list_of_orders": [{"order": "the ground state's order (spins opposed in none of the Mn–Mn pairs at 3.49 Å, all at 5.30 Å, none at 7.47 Å and all at 9.82 Å)", "energy_meV_per_magnetic_atom": -27}, {"order": "spins opposed in none of the Mn–Mn pairs at 3.49 Å, all at 5.30 Å, none at 7.47 Å and none at 9.82 Å", "energy_meV_per_magnetic_atom": -27}, {"order": "spins opposed in none of the Mn–Mn pairs at 3.49 Å, all at 5.30 Å, all at 7.47 Å and all at 9.82 Å", "energy_meV_per_magnetic_atom": -27}, {"order": "spins opposed in none of the Mn–Mn pairs at 3.49 Å, all at 5.30 Å, all at 7.47 Å and none at 9.82 Å", "energy_meV_per_magnetic_atom": -27}, {"order": "spins opposed in all of the Mn–Mn pairs at 3.49 Å, all at 5.30 Å, none at 7.47 Å and all at 9.82 Å", "energy_meV_per_magnetic_atom": -17.9}, {"order": "parallel spins", "energy_meV_per_magnetic_atom": 0}]}, "structure": {"cell": {"a": 7.169, "b": 9.888, "c": 10.037, "alpha": 99.16, "beta": 89.65, "gamma": 104.86}, "sites": [["Mn", "2i", 0.2184, 0.1215, 0.4778], ["C", "2i", -0.0653, 0.6551, 0.8633], ["C", "2i", 0.045, 0.2454, 0.2247], ["C", "2i", 0.0705, 0.8921, 0.8145], ["C", "2i", 0.0325, 0.6953, 0.9879], ["C", "2i", 0.1758, 0.4064, 0.4157], ["C", "2i", 0.175, 0.9309, 0.9373], ["C", "2i", 0.153, 0.8313, 0.0242], ["C", "2i", 0.2683, 0.4452, 0.5494], ["C", "2i", 0.3071, 0.0766, 0.9748], ["C", "2i", 0.2979, 0.5832, 0.6184], ["C", "2i", 0.3965, 0.374, 0.7274], ["C", "2i", 0.3758, 0.615, 0.7493], ["C", "2i", 0.4251, 0.5084, 0.8044], ["N", "2i", 0.0525, 0.8984, 0.4145], ["N", "2i", 0.1117, 0.8004, 0.3633], ["N", "2i", 0.136, 0.2774, 0.354], ["N", "2i", 0.1671, 0.705, 0.3138], ["N", "2i", 0.3187, 0.3421, 0.6026], ["N", "2i", 0.3791, 0.063, 0.6303], ["N", "2i", 0.4271, 0.0862, 0.33], ["N", "2i", 0.4755, 0.9881, 0.6481], ["H", "2i", 0.1581, 0.451, 0.1647], ["H", "2i", 0.0813, 0.9684, 0.7465], ["H", "2i", 0.0144, 0.6213, 0.0589], ["H", "2i", 0.1385, 0.4911, 0.3728], ["H", "2i", 0.2395, 0.1568, 0.9495], ["H", "2i", 0.2276, 0.8614, 0.1223], ["H", "2i", 0.2601, 0.663, 0.5693], ["H", "2i", 0.3454, 0.0993, 0.0825], ["H", "2i", 0.4404, 0.0856, 0.9193], ["H", "2i", 0.5118, 0.4706, 0.0943], ["H", "2i", 0.4369, 0.2885, 0.7655], ["H", "2i", 0.3983, 0.7211, 0.8056]], "relaxed_in": "r²SCAN+rVV10", "starting_structure": "a measured one from the Crystallography Open Database"}, "ground_state": {"method": "r²SCAN+rVV10", "program": "dft", "energy_above_hull_meV_per_atom": 265}, "notes_on_the_results": {"notes": ["By their coarse meshes of k-points, the list's energies can be several meV off.", "The crystal's relaxation moved far from the starting structure.", "Its volume ends 8% smaller than in the measured structure from which it began. The calculation leaves out thermal and zero-point expansion.", "Spins are parallel out to 3.50 Å, and opposed in all of the Mn–Mn pairs at 5.26 Å and in all at 7.17 Å. The spins form (111) layers 1.6 to 2.7 Å apart, two up and two down.", "This is the lowest state found from 21 collinear starts. The list's distances and energies, per Mn, are from rougher runs with fewer k-points, on the structure relaxed from parallel spins. With the two compared states relaxed and with the full k-points, this state lies 30 meV per Mn below parallel spins. The list leaves out further states, from −17.9 up."]}}